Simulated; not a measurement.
{"formula": "Mn4O7", "space_group": "P-1", "property": "band gap", "method": {"name": "HSE06, without phonons or spin–orbit coupling", "program": "dft", "known_error": "In our tests on 44 magnetic insulators of 3d metals, HSE06 missed the measured gap, mostly an edge of absorption, by 0.7 eV on average, and was usually too wide."}, "notes": ["The least direct gap is taken within one spin.", "HSE06's band edges were sought on its k-mesh, at points where the ground state's bands lie at or near their edges, and where its own levels pointed to a narrower gap. So a place that symmetry doesn't fix is usually taken from those bands, and is only rough.", "HSE06 can hold up moments and open a false gap in a compound that is really a metal, as many with one d electron or a mixed valence are.", "Coordinates of k are in the reciprocal axes of the conventional cell.", "The remaining notes are on the crystal's structure and ground state.", "r²SCAN+U can choose the wrong magnetic order, or give one to a crystal that really has none."], "caution": "The crystal's structure or ground state is in some doubt; see the notes after the results.", "structure": {"cell": {"a": 5.331, "b": 6.894, "c": 7.22, "alpha": 61.42, "beta": 72.04, "gamma": 75.95}, "sites": [["Mn", "2i", 0.1606, 0.0947, 0.2698], ["Mn", "2i", 0.1999, 0.0922, 0.7653], ["Mn", "2i", 0.2818, 0.6308, 0.5871], ["Mn", "2i", 0.2904, 0.6316, 0.0852], ["O", "2i", 0.0052, 0.1694, 0.0324], ["O", "2i", 0.0805, 0.378, 0.2658], ["O", "2i", 0.1572, 0.7898, 0.3078], ["O", "2i", 0.2193, 0.9335, 0.5579], ["O", "2i", 0.3588, 0.3517, 0.5786], ["O", "2i", 0.3959, 0.5304, 0.8415], ["O", "2i", 0.4884, 0.8945, 0.8737]], "relaxed_in": "r²SCAN+U (U = 1.7 eV on Mn)", "starting_structure": "a calculated one from the Open Quantum Materials Database"}, "values": {"band_gap_eV": 1.14, "gap_type": "indirect", "valence_top_at": "zone-boundary point k = (0.5, 0, 0.5)", "conduction_bottom_at": "near k = (0.07, 0.03, −0.31)", "least_direct_gap_eV": 1.2, "least_direct_gap_at": "zone-boundary point k = (0.5, 0, 0.5)", "sizes_of_the_largest_moments_within_atomic_spheres_μB": {"Mn": 3.27}}, "ground_state": {"method": "r²SCAN+U", "program": "dft", "energy_above_hull_meV_per_atom": 36, "band_gap_eV": 0.06, "magnetic_order": "ferromagnetic", "kind_of_order_is_decided_in_this_method": false}, "notes_on_the_results": {"notes": ["Both edges belong to the majority spin.", "The remaining notes are on the crystal's structure and ground state.", "Started from a learned potential's guess instead, DFT relaxes the crystal into another form, with space group P-1 and 10.13 Å³ per atom, which is 16 meV per atom lower.", "Another structure of this formula, one built by analogy with a form of V₄O₇, in space group P-1 too, with much the same sites, lies 14 meV per atom below the crystal."]}, "run_times": {"this_property": ["HSE06 single point with band energies, 2 runs (22 atoms, 36 k-points, spin-polarised): 1.9 min (bands at 7 k-points) and 2.1 min (bands at 11 k-points) on 16 vCPUs (AMD EPYC)."]}}